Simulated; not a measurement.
{"material": "ScB₁₂ on 3C-SiC(110)", "family": "contacts to silicon carbide", "design": {"semiconductor": "3C-SiC", "face": "(110)", "contact": "ScB12"}, "name": "ScB₁₂ on 3C-SiC(110)", "semiconductor": "3C-SiC", "semiconductor_face": "(110)", "contact": "ScB12", "contact_structure": "relaxed from COD 1511397", "contact_space_group": "Fm-3m", "spin": "none, so any magnetic order is left out", "terminating_element": null, "segregated_element": null, "method": "Periodic cells of alternating semiconductor and contact, each with two interfaces and its own orientation of the contact, which takes the strain. The learned potential PET-MAD chose each cell's endings and arrangement. Our DFT code then relaxed all but the semiconductor's middle in r²SCAN (PAW, 480 eV). A barrier joins r²SCAN's Fermi level to the bulk's HSE06 band edges through the electrostatic potential in that middle, with spin–orbit coupling in the valence edge. It and the interface energy are means of the cell's two interfaces. The interface energy is against the bulk semiconductor and the strained contact, whose strain energy is the learned potential's, at the chemical potentials given, which are in the middle of any range that is left free, and against the pure element for any added atoms. That with no reservoir has each cell at the potentials that favour it least, of those that the two crystals allow. A relaxation has settled once its forces are under 0.12 eV/Å and the next step promises under 0.03 eV, or once they are under 0.35 eV/Å and two steps have gained under 0.03 eV.", "check_against_measurements": {"summary": "This method failed its comparison with measurements on such contacts. Against 8 published barriers of cleanly laid or reacted contacts on bare 6H-SiC, it was 0.39 eV off (root mean square), and 0.18 eV too high on average. Seven more, on oxygen-covered 3C-SiC, were 0.71 eV too low. Over all 15, the difference between two contacts was 0.51 eV off, which is worse than the 0.41 eV of predicting none, and had the right sign in only 12 of 23 pairs that differ by 0.2 eV or more. Most compounds, and interface energies, are unchecked. The calculated gaps are 0.11 to 0.14 eV under the measured ones in Hara's thesis (Kyoto University). So these values are this method's, and aren't known to be a real contact's.", "properties": {}}, "notes": ["with one cell, the barrier is that of the arrangement found, and another search could give a different one", "every interface is clean and at 0 K; the search lets the outer 3 to 4 Å of each crystal mix, which for a reactive metal can take up most or all of the contact, as that may be only 11 Å thick", "the search is short and can miss the lowest arrangement, and the barriers have no image lowering or band bending", "the k-mesh is shifted to leave out the zone's centre, so states at a band's very edge aren't sampled; a negative barrier means that the Fermi level lies in the band, and its size is rough", "VASP supplied the band edges' small steps from the k-mesh to the true extrema, and the spin–orbit shift"], "caution": "Some of these results are doubtful; see the notes after them.", "electron_barrier_eV": 0.76, "hole_barrier_eV": 1.46, "hse06_band_gap_eV": 2.22, "interface_energy_J_per_m2": 2.26, "interface_energy_with_no_reservoir_J_per_m2": 2.48, "values_are": "means over the cells", "cells_without_a_result": 0, "barrier_standard_error_eV": 0.27, "barrier_standard_error_is": "from the 0.27 eV by which such a contact's cells usually scatter", "chemical_potentials_against_the_elements_eV": {"Si": -0.36, "C": -0.36, "Sc": -1.49, "B": -0.12}, "cells": [{"contact_face": "(110)", "contact_strains_percent": [1.9, 1.9], "area_angstrom2": 40.2, "formula": "C38B63Sc6Si38", "electron_barrier_eV": 0.76, "hole_barrier_eV": 1.46, "interface_energy_J_per_m2": 2.26, "rough_electron_barriers_at_the_semiconductors_upper_and_lower_faces_from_the_field_in_its_middle_eV": [0.64, 0.89], "k_mesh": [6, 4, 1], "largest_force_eV_per_angstrom": 0.227, "relaxation_settled": false, "thickest_mixed_layer_angstrom": 0.0, "contact_atoms": 69, "contact_atoms_over_3.6_angstrom_from_the_semiconductors": 42, "structure_from_the_learned_potential": {"lattice_angstrom": [[3.079, 4.354, 0.0], [-6.157, 4.354, 0.0], [-0.305, 2.611, 33.695]], "species": ["Sc", "B", "B", "B", "B", "B", "B", "B", "B", "B", "B", "B", "B", "B", "B", "Sc", "C", "C", "Si", "Si", "Si", "C", "C", "Si", "Si", "C", "Si", "C", "C", "C", "Si", "Si", "Si", "C", "Si", "C", "Si", "C", "Si", "C", "Si", "C", "Si", "C", "Si", "C", "Si", "C", "Si", "C", "Si", "C", "Si", "C", "Si", "C", "Si", "C", "Si", "C", "Si", "C", "Si", "C", "Si", "C", "Si", "C", "Si", "C", "Si", "C", "Si", "C", "Si", "C", "Si", "C", "Si", "C", "Si", "C", "C", "Si", "Si", "C", "C", "C", "Si", "C", "Si", "Si", "B", "B", "B", "Sc", "B", "B", "B", "B", "B", "B", "B", "B", "B", "B", "Sc", "B", "B", "B", "B", "B", "B", "B", "B", "B", "B", "B", "B", "B", "B", "Sc", "B", "B", "B", "B", "B", "B", "B", "B", "B", "B", "B", "B", "Sc", "B", "B", "B", "B", "B", "B", "B", "B", "B", "B"], "cartesian_positions_angstrom": [[-4.599, 3.739, -13.696], [-0.382, 3.153, -13.662], [0.625, 4.585, -13.565], [2.254, 4.676, -12.708], [-1.652, 3.11, -12.428], [-2.899, 6.146, -12.445], [0.181, 6.1, -12.62], [0.025, 1.959, -12.44], [-3.504, 7.693, -11.727], [-2.143, 4.594, -11.626], [-1.243, 6.046, -11.692], [-1.452, 1.593, -11.577], [-4.601, 6.342, -11.519], [-1.827, 7.544, -11.388], [-3.906, 4.667, -11.38], [0.156, 3.984, -10.805], [-1.413, 1.144, -10.088], [-4.536, 5.502, -10.054], [-6.104, 4.364, -9.916], [-2.735, 4.673, -9.658], [-1.517, 2.163, -8.542], [-0.018, 3.271, -8.538], [-3.086, 3.229, -8.499], [-1.61, 6.502, -8.46], [1.523, 2.254, -8.465], [-3.075, 7.651, -8.407], [0.006, 4.337, -7.005], [-4.606, 5.455, -6.942], [-1.547, 1.093, -6.955], [-1.537, 5.429, -6.907], [-3.087, 4.334, -6.91], [-0.001, 0.032, -6.899], [-1.54, 6.527, -5.381], [-3.083, 3.256, -5.378], [-4.618, 6.542, -5.391], [-3.074, 7.625, -5.377], [-1.537, 2.173, -5.407], [-0.0, 3.271, -5.405], [-3.079, 4.354, -3.848], [-1.539, 5.442, -3.848], [-6.157, 4.354, -3.848], [-4.618, 5.442, -3.848], [0.0, 4.354, -3.848], [-1.539, 1.088, -3.848], [-1.539, 6.531, -2.309], [-3.079, 3.265, -2.309], [-4.618, 6.531, -2.309], [-3.079, 7.619, -2.309], [-1.539, 2.177, -2.309], [0.0, 3.265, -2.309], [-3.079, 4.354, -0.77], [-1.539, 5.442, -0.77], [-6.157, 4.354, -0.77], [-4.618, 5.442, -0.77], [0.0, 4.354, -0.77], [-1.539, 1.088, -0.77], [-1.539, 6.531, 0.77], [-3.079, 3.265, 0.77], [-4.618, 6.531, 0.77], [-3.079, 7.619, 0.77], [-1.539, 2.177, 0.77], [0.0, 3.265, 0.77], [-3.079, 4.354, 2.309], [-1.539, 5.442, 2.309], [-6.157, 4.354, 2.309], [-4.618, 5.442, 2.309], [0.0, 4.354, 2.309], [-1.539, 1.088, 2.309], [-1.539, 6.531, 3.848], [-3.079, 3.265, 3.848], [-4.618, 6.531, 3.848], [-3.079, 7.619, 3.848], [-1.539, 2.177, 3.848], [0.0, 3.265, 3.848], [-3.086, 4.361, 5.392], [-1.542, 5.449, 5.414], [-6.149, 4.343, 5.413], [-4.62, 5.443, 5.368], [-0.002, 4.358, 5.389], [-1.536, 1.075, 5.356], [-1.545, 2.196, 6.845], [0.005, 3.234, 6.914], [-3.08, 3.262, 6.927], [-4.607, 6.508, 6.934], [-1.539, 6.537, 6.992], [-3.085, 7.61, 6.992], [1.521, 5.439, 8.321], [-4.608, 5.409, 8.385], [0.02, 4.337, 8.457], [-1.512, 5.389, 8.517], [-3.091, 4.369, 8.485], [-0.0, 0.065, 8.549], [-1.9, 2.021, 9.415], [-0.832, 5.752, 9.995], [-2.979, 2.936, 10.101], [1.323, 2.095, 10.295], [2.925, 4.24, 10.645], [-0.05, 4.116, 10.558], [-1.193, 2.793, 10.79], [-3.34, 4.366, 10.871], [-2.406, 5.772, 10.842], [-0.703, 1.337, 11.611], [-2.847, 7.209, 11.617], [-1.556, 4.404, 11.525], [1.381, 4.191, 11.555], [-4.86, 4.34, 11.642], [-0.157, 6.545, 12.586], [1.827, 2.822, 12.632], [0.817, 1.404, 12.635], [-0.772, 1.425, 13.402], [-2.732, 7.156, 13.394], [-1.621, 4.431, 13.275], [-4.771, 4.248, 13.401], [1.292, 4.33, 13.362], [-1.266, 2.9, 14.135], [-2.264, 5.787, 14.274], [2.832, 4.238, 14.25], [-3.201, 4.267, 14.127], [-0.141, 4.294, 14.276], [-0.633, 5.849, 15.039], [-2.717, 2.904, 15.145], [1.318, 2.079, 15.01], [-2.051, 5.801, 16.065], [-1.061, 2.904, 15.886], [2.768, 4.134, 15.954], [-0.207, 4.498, 16.07], [-3.267, 4.463, 15.88], [-2.557, 7.228, 16.935], [-0.573, 1.424, 16.67], [-1.761, 4.262, 16.855], [1.309, 4.507, 16.947], [-4.822, 4.426, 16.678], [0.883, 1.462, 17.606], [1.886, 2.88, 17.501], [-0.108, 6.619, 17.605], [-0.771, 1.387, 18.44], [-2.927, 7.241, 18.679], [-1.656, 4.407, 18.548], [-4.794, 4.249, 18.462], [1.443, 4.136, 18.682], [-1.242, 2.814, 19.27], [-2.412, 5.767, 19.516], [2.956, 4.402, 19.496], [-3.301, 4.278, 19.312], [-0.118, 4.124, 19.52]]}, "structure_relaxed_in_r2scan": {"lattice_angstrom": [[3.079, 4.354, 0.0], [-6.157, 4.354, 0.0], [-0.27, 2.606, 33.657]], "species": ["Sc", "B", "B", "B", "B", "B", "B", "B", "B", "B", "B", "B", "B", "B", "B", "Sc", "C", "C", "Si", "Si", "Si", "C", "C", "Si", "Si", "C", "Si", "C", "C", "C", "Si", "Si", "Si", "C", "Si", "C", "Si", "C", "Si", "C", "Si", "C", "Si", "C", "Si", "C", "Si", "C", "Si", "C", "Si", "C", "Si", "C", "Si", "C", "Si", "C", "Si", "C", "Si", "C", "Si", "C", "Si", "C", "Si", "C", "Si", "C", "Si", "C", "Si", "C", "Si", "C", "Si", "C", "Si", "C", "Si", "C", "C", "Si", "Si", "C", "C", "C", "Si", "C", "Si", "Si", "B", "B", "B", "Sc", "B", "B", "B", "B", "B", "B", "B", "B", "B", "B", "Sc", "B", "B", "B", "B", "B", "B", "B", "B", "B", "B", "B", "B", "B", "B", "Sc", "B", "B", "B", "B", "B", "B", "B", "B", "B", "B", "B", "B", "Sc", "B", "B", "B", "B", "B", "B", "B", "B", "B", "B"], "cartesian_positions_angstrom": [[-4.564, 3.952, -13.731], [-0.378, 3.213, -13.662], [0.623, 4.65, -13.735], [2.066, 4.675, -12.629], [-1.684, 3.107, -12.464], [-3.047, 5.972, -12.459], [0.197, 5.989, -12.536], [-0.009, 1.934, -12.496], [-3.575, 7.64, -11.777], [-2.205, 4.546, -11.664], [-1.312, 6.002, -11.717], [-1.448, 1.622, -11.544], [-4.652, 6.281, -11.575], [-1.898, 7.546, -11.438], [-3.951, 4.618, -11.377], [0.17, 3.974, -10.821], [-1.417, 1.135, -10.062], [-4.56, 5.49, -10.077], [-6.119, 4.359, -9.925], [-2.741, 4.697, -9.67], [-1.512, 2.164, -8.528], [-0.019, 3.279, -8.531], [-3.071, 3.236, -8.501], [-1.612, 6.503, -8.436], [1.511, 2.247, -8.478], [-3.091, 7.649, -8.421], [0.008, 4.349, -6.988], [-4.607, 5.461, -6.951], [-1.547, 1.107, -6.948], [-1.535, 5.436, -6.892], [-3.087, 4.341, -6.907], [-0.006, 0.038, -6.906], [-1.543, 6.528, -5.373], [-3.085, 3.257, -5.381], [-4.619, 6.543, -5.389], [-3.076, 7.63, -5.388], [-1.533, 2.178, -5.398], [0.003, 3.275, -5.407], [-3.079, 4.354, -3.848], [-1.539, 5.442, -3.848], [-6.157, 4.354, -3.848], [-4.618, 5.442, -3.848], [0.0, 4.354, -3.848], [-1.539, 1.088, -3.848], [-1.539, 6.531, -2.309], [-3.079, 3.265, -2.309], [-4.618, 6.531, -2.309], [-3.079, 7.619, -2.309], [-1.539, 2.177, -2.309], [0.0, 3.265, -2.309], [-3.079, 4.354, -0.77], [-1.539, 5.442, -0.77], [-6.157, 4.354, -0.77], [-4.618, 5.442, -0.77], [0.0, 4.354, -0.77], [-1.539, 1.088, -0.77], [-1.539, 6.531, 0.77], [-3.079, 3.265, 0.77], [-4.618, 6.531, 0.77], [-3.079, 7.619, 0.77], [-1.539, 2.177, 0.77], [0.0, 3.265, 0.77], [-3.079, 4.354, 2.309], [-1.539, 5.442, 2.309], [-6.157, 4.354, 2.309], [-4.618, 5.442, 2.309], [0.0, 4.354, 2.309], [-1.539, 1.088, 2.309], [-1.539, 6.531, 3.848], [-3.079, 3.265, 3.848], [-4.618, 6.531, 3.848], [-3.079, 7.619, 3.848], [-1.539, 2.177, 3.848], [0.0, 3.265, 3.848], [-3.082, 4.364, 5.399], [-1.542, 5.455, 5.402], [-6.152, 4.351, 5.406], [-4.617, 5.44, 5.363], [-0.006, 4.36, 5.385], [-1.542, 1.08, 5.373], [-1.55, 2.184, 6.88], [-0.0, 3.216, 6.902], [-3.072, 3.276, 6.958], [-4.613, 6.506, 6.91], [-1.533, 6.548, 6.965], [-3.089, 7.608, 6.973], [1.509, 5.417, 8.355], [-4.63, 5.417, 8.37], [-0.001, 4.321, 8.406], [-1.48, 5.415, 8.459], [-3.08, 4.442, 8.484], [-0.012, 0.049, 8.513], [-2.027, 1.813, 9.573], [-0.791, 5.809, 9.946], [-2.848, 3.02, 10.219], [1.421, 2.124, 10.269], [2.907, 4.119, 10.611], [-0.047, 4.129, 10.541], [-1.116, 2.738, 10.716], [-3.362, 4.506, 10.752], [-2.26, 5.795, 10.922], [-0.586, 1.264, 11.497], [-2.752, 7.195, 11.693], [-1.771, 4.16, 11.508], [1.375, 4.193, 11.536], [-4.89, 4.4, 11.548], [-0.276, 6.435, 12.594], [1.83, 2.807, 12.645], [0.825, 1.38, 12.649], [-0.812, 1.402, 13.307], [-2.764, 7.124, 13.434], [-1.745, 4.26, 13.214], [-4.788, 4.169, 13.313], [1.261, 4.313, 13.326], [-1.302, 2.804, 14.13], [-2.275, 5.691, 14.197], [2.869, 4.302, 14.19], [-3.277, 4.182, 14.102], [-0.236, 4.282, 14.141], [-0.712, 5.74, 15.075], [-2.801, 2.784, 15.081], [1.323, 2.108, 15.083], [-2.238, 5.734, 15.963], [-1.231, 2.799, 15.918], [2.863, 4.279, 15.863], [-0.213, 4.273, 15.931], [-3.309, 4.296, 15.888], [-2.712, 7.174, 16.762], [-0.736, 1.398, 16.738], [-1.781, 4.243, 16.819], [1.303, 4.31, 16.729], [-4.797, 4.295, 16.721], [0.856, 1.433, 17.516], [1.857, 2.842, 17.54], [-0.194, 6.43, 17.529], [-0.605, 1.356, 18.522], [-2.784, 7.21, 18.536], [-1.813, 4.207, 18.516], [-4.889, 4.394, 18.539], [1.351, 4.29, 18.496], [-1.088, 2.804, 19.316], [-2.294, 5.791, 19.366], [2.836, 4.254, 19.465], [-3.378, 4.432, 19.382], [-0.143, 4.271, 19.334]]}}], "notes_on_the_results": {"notes": ["the relaxation of cell 1 stopped before it had settled, so those values aren't a fully relaxed interface's", "the search could add or remove atoms at the chemical potentials given, as if from a reservoir, and the interface energy includes what that gained; had the two crystals been their only source, with pure elements left over, the same cells would give 2.48 J/m², or less if those elements reacted in turn"]}, "run_times": ["structure search with the learned potential PET-MAD (145 atoms): 851 s on 16 vCPUs (AMD EPYC).", "r²SCAN relaxation in our DFT code (145 atoms): 301 s on 16 vCPUs (AMD EPYC).", "r²SCAN single point in our DFT code (145 atoms): 291 s on 16 vCPUs (AMD EPYC)."]}